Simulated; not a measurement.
{"formula": "KFe(SO5)(SO4)", "space_group": "P2_1/m", "property": "refractive index and optical absorption", "method": {"name": "r²SCAN+U by independent particles, moved to HSE06's gap, without excitons, local fields, phonons or spin–orbit coupling", "program": "dft", "known_error": "We have no test on magnets, and in our tests on 54 other crystals with direct gaps over 1.2 eV, it missed the refractive index measured below the gap by 3% on average."}, "notes": ["In a magnet one shift for all transitions is crude, and those within an ion's own shell, which colour many such crystals, are missing.", "Local fields, which are strong in an O–O pair, would lower the index most along its bond, and can halve the birefringence.", "The onsets share the error of HSE06's gap. In our tests on 44 magnetic insulators of 3d metals, HSE06 missed the measured gap, mostly an edge of absorption, by 0.7 eV on average, and was usually too wide.", "The remaining notes are on the crystal's structure and ground state.", "In our tests on oxides, the gap in r²SCAN with a U missed measured ones by 0.5 eV on average, and was about as often too wide as too narrow.", "r²SCAN+U can choose the wrong magnetic order, or give one to a crystal that really has none."], "structure": {"cell": {"a": 8.109, "b": 5.194, "c": 8.725, "beta": 91.18}, "sites": [["K", "2e", 0.0307, 0.25, 0.227], ["Fe", "2e", 0.5041, 0.25, 0.2428], ["S", "2e", 0.2357, 0.25, 0.6503], ["S", "2e", 0.6929, 0.25, 0.9021], ["O", "2e", 0.0583, 0.25, 0.641], ["O", "2e", 0.2793, 0.25, 0.4721], ["O", "2e", 0.4549, 0.25, 0.4552], ["O", "2e", 0.5672, 0.25, 0.0213], ["O", "2e", 0.8608, 0.25, 0.9625], ["O", "4f", 0.3043, 0.0168, 0.7198], ["O", "4f", 0.3323, 0.5183, 0.1969]], "relaxed_in": "r²SCAN+U (U = 2.5 eV on Fe)", "starting_structure": "a calculated one from the Alexandria database"}, "values": {"refractive_index_at_long_wavelengths": 1.67, "electronic_permittivity": 2.8, "refractive_index_at_589_nm": 1.74, "refractive_index_at_589_nm_by_polarisation": {"at 3° from b": 1.64, "at 25° from a": 1.67, "at 24° from c": 1.9}, "birefringence_at_long_wavelengths": 0.151, "birefringence_at_589_nm": 0.257, "abbe_number": 6.3, "onset_of_direct_absorption_at_1_per_μm_eV": 2.77, "onset_above_band_gap_eV": 0.0, "onset_of_direct_absorption_at_10_per_μm_eV": 2.79, "direct_absorption_at_589_nm_per_μm": 0, "efficiency_of_an_ideal_solar_cell_0.5_μm_thick_by_direct_absorption_percent": 7.3}, "ground_state": {"method": "r²SCAN+U", "program": "dft", "energy_above_hull_meV_per_atom": 124, "magnetic_order": "antiferromagnetic"}, "notes_on_the_results": {"notes": ["Every transition is moved up by 1.13 eV, which makes the least direct gap 2.77 eV, as in HSE06. That is also its band gap.", "The transition across r²SCAN+U's least direct gap is weak: its Kane energy 2|p|²/m is 0.19 eV, as a mean over polarisations. No transition at that point up to 3.0 eV higher has a mean Kane energy of 1 eV. But absorption is strong just above that gap, so the transition across the least direct gap doesn't describe the edge.", "Some polarisation reaches 1 per μm at 2.77 eV, and at 4.06 eV all of them do, a spread of 1.29 eV. The first polarisation lies at 14° from c and the last at 31° from a, 75° apart.", "Up to 10 eV, the mean ε₂, smoothed by 0.1 eV, has 8 peaks, of which the lowest in energy and the most prominent are 1.3 at 2.9 eV, 1.3 at 4.5 eV, 0.94 at 5.8 eV and 1.2 at 6.4 eV.", "Sunlight (AM1.5G) offers 3.3 mA/cm² above the band gap of 2.77 eV, of which a film 500 nm thick on a mirror, with no reflection at its front, absorbs 3.2. With only the radiative loss of a perfect absorber with that gap, a film's efficiency would be 7.3%."]}, "run_times": {"this_property": ["HSE06 single point with band energies (52 atoms, 12 k-points, bands at 6 k-points, spin-polarised): 1.9 min on 32 vCPUs (Intel Xeon).", "r²SCAN+U single point with independent-particle optics (52 atoms, 60 k-points, 358 bands, k·p interpolation between the k-points, spin-polarised): 8.6 min on 16 vCPUs (Intel Xeon).", "r²SCAN+U single point with independent-particle optics (52 atoms, 60 k-points, 1 k-point for the optics, 94 empty bands, spin-polarised): 2.8 min on 16 vCPUs (AMD EPYC).", "Together these used 4.0 vCPU-hours."]}}